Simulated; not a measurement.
{"formula": "ZrSnS3", "space_group": "Pnma", "property": "the optical frequencies, with the atoms that move in each", "method": {"name": "lattice dynamics at Γ, starting from the crystal as relaxed in SCAN", "program": "VASP 6.6.1", "run_in": "SCAN", "as_run": ["VASP calculated the vibrations at Γ from displacements in SCAN, for the relaxed crystal."], "in_general": "The harmonic frequencies at the zone centre of the primitive cell are calculated in the ground state's own method and magnetic order, for a metal or an insulator. They leave out the longitudinal shift, anharmonicity and the rest of the zone, so they can't show that a crystal is stable. Against 15 or more crystals' measurements, r²SCAN's and HSE06's highest frequency was typically 2 or 3% off, more if soft. Our DFT code gives the force constants, or VASP the forces on displaced atoms, from which our own scripts take them. The scripts impose the crystal's symmetry and the acoustic sum rule, and find the modes."}, "notes": ["VASP calculated the vibrations at Γ from displacements in SCAN, for the relaxed crystal."], "structure": {"cell": {"a": 9.404, "b": 3.741, "c": 13.997}, "sites": [["Zr", "4c", 0.1604, 0.25, 0.0483], ["Sn", "4c", 0.049, 0.25, 0.6685], ["S", "4c", 0.0109, 0.25, 0.8936], ["S", "4c", 0.1731, 0.25, 0.4935], ["S", "4c", 0.2708, 0.25, 0.2142]], "relaxed_in": "SCAN", "starting_structure": "a measured one from the Crystallography Open Database"}, "values": {"lowest_optical_vibration_at_Γ_in_cm⁻¹": 29, "highest_vibration_at_Γ_without_the_longitudinal_shift_in_cm⁻¹": 334}, "notes_on_the_results": {"notes": ["Optical vibrations at Γ in cm⁻¹, each with the element that has the largest share of its kinetic energy: 29 (41% Sn), 30 (42% Sn), 36 (87% Sn), 40 (84% Sn), 45 (79% Sn), 50 (74% Sn), 53 (76% Sn), 53 (47% Sn), 64 (63% Zr), 67 (52% Sn), 67 (57% Zr), 70 (45% Sn), 71 (46% Sn), 73 (49% Zr), 82 (78% Zr), 82 (80% Zr), 83 (75% Sn), 119 (44% Sn), 121 (47% Sn), 157 (47% Zr), 160 (56% Zr), 169 (71% S), 170 (68% S), 192 (88% S), 192 (87% S), 192 (86% S), 198 (84% S), 206 (86% S), 215 (88% S), 223 (90% S), 223 (90% S), 224 (89% S), 226 (89% S), 237 (99% S), 238 (99% S), 238 (74% S), 245 (73% S), 247 (99% S), 247 (99% S), 255 (89% S), 257 (83% S), 261 (81% S), 263 (84% S), 265 (98% S), 279 (98% S), 286 (74% S), 286 (80% S), 293 (75% S), 300 (84% S), 305 (59% S), 307 (77% S), 311 (90% S), 322 (97% S), 323 (94% S), 326 (90% S), 333 (67% S), 334 (75% S). In a polar crystal these are the transverse frequencies.", "Each element's frequency in cm⁻¹, if one of its atoms moved in every primitive cell, all in step, with the other atoms held, as a root mean square over sites and directions: Zr 168, Sn 108 and S 241. That leaves out the forces between an atom and its own copies, the nearest 3.7 Å away, so an atom that moved alone could be far faster. The root mean square of all the frequencies at Γ, with the three acoustic ones as zero, is 207 cm⁻¹."]}, "run_times": {"this_calculation": ["VASP, SCAN forces in one displaced cell for Γ phonons, 40 runs (20 atoms): from 6.8 min (60 k-points) to 70 min (192 k-points) on 16 vCPUs, summing to 15 h."]}}